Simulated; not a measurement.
{"formula": "Rb4AuOI", "space_group": "Cmcm", "property": "orbital make-up of the electronic states", "method": {"name": "r²SCAN+rVV10, with Löwdin's projections of the states", "program": "our DFT code", "known_error": "In our tests on 61 crystals, our DFT code and VASP agreed within 0.05 eV on a centre and 1 point on a share nine times in ten, but another choice of orbitals often changes a share by 10 to 60% of itself, and typically moves a centre by 0.1 eV, or by 0.3 for an early metal's d and 0.7 for a metal's p."}, "notes": ["Our DFT code projects the states on free atoms' orbitals, made orthogonal by Löwdin's method, and our own script averages over energy, so counts and shares are approximate.", "A shell's centre is the mean energy of the middle 80% of its filled states, over all its element's atoms, and its marks are the means around their 10% and 90% points. Its count includes its share of the bonds, so a formally empty shell has one too.", "What a shell has below the lowest energy that is counted, as in the 2s bands of N, O and F, is left out, so its count can be short.", "Energies are from the valence-band top, and states are counted down to −12 eV, or −17 for Rb 4p. A shell may have gaps between its marks, so its centre is a mean and needn't be a level. Weight in a distant band can pull a mark far out, and the centre too.", "The shares of the highest filled and the lowest empty state are means over any states that are degenerate with them. Those within 0.3 eV can differ, since a flatter band nearby can outweigh that state.", "These states are calculated without spin–orbit coupling, which would split Au 5d, I 5p and Rb 4p."], "caution": "Some of these results are doubtful; see the notes after them.", "structure": {"cell": {"a": 7.71, "b": 17.628, "c": 7.702}, "sites": [["Rb", "4c", 0, 0.094, 0.25], ["Rb", "4c", 0, 0.398, 0.25], ["Rb", "8d", 0.25, 0.25, 0], ["Au", "4c", 0, 0.8892, 0.25], ["O", "4c", 0, 0.2462, 0.25], ["I", "4c", 0, 0.6031, 0.25]], "relaxed_in": "r²SCAN+rVV10", "starting_structure": "a calculated one from the Alexandria database"}, "values": {"filled_shells": {"Rb 4p": {"electrons_per_atom": 6.0, "centre_eV": -11.79, "lower_mark_eV": -12.3, "upper_mark_eV": -11.0}, "Au 5d": {"electrons_per_atom": 10.0, "centre_eV": -3.47, "lower_mark_eV": -3.5, "upper_mark_eV": -3.4}, "O 2p": {"electrons_per_atom": 5.4, "centre_eV": -0.57, "lower_mark_eV": -0.9, "upper_mark_eV": -0.1}, "I 5p": {"electrons_per_atom": 5.7, "centre_eV": -3.73, "lower_mark_eV": -3.9, "upper_mark_eV": -3.5}}, "shares_within_0.3_eV_of_the_valence_band_top_percent": {"O 2p": 92, "the rest": 8}, "shares_within_0.3_eV_of_the_conduction_band_bottom_percent": {"O 2p": 3, "I 5p": 2, "the rest": 95}, "shares_of_the_highest_filled_state_percent": {"O 2p": 93, "the rest": 7}, "shares_of_the_lowest_empty_state_percent": {"O 2p": 7, "the rest": 93}}, "ground_state": {"method": "r²SCAN+rVV10", "program": "our DFT code", "energy_above_hull_meV_per_atom": 35, "magnetic_order": "none"}, "notes_on_the_results": {"notes": ["The highest energy at which Rb 4p holds most of the states is −10.83 eV, and the next band begins 6.80 eV above that.", "The rest of the states lies in shells that aren't named, such as most elements' outer s, or in no orbital, as between the atoms. At the conduction-band bottom it is so large that the named shells are a poor description. Most metals' empty p shells aren't projected on, so their neighbours' counts and shares take in part of that weight.", "The remaining notes are on the crystal's structure and ground state.", "In our tests on compounds of Rh, Ir, Pd, Pt or Au with oxygen or a halogen, so narrow a gap in r²SCAN+rVV10 was typically 45 to 65% narrower than HSE06's, which may itself be too wide."]}, "run_times": {"this_property": ["Our DFT code, r²SCAN+rVV10 single point with density of states (14 atoms, 4×4×4 k-mesh, 8×8×8 k-mesh for the density of states): 67 s on 16 vCPUs (Intel Xeon)."]}}